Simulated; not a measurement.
{"formula": "NiCd", "space_group": "Fd-3m", "property": "Bader charges", "method": {"name": "r²SCAN, with Bader's analysis of the density", "program": "our DFT code", "known_error": "In our tests on over 100 crystals, our DFT code's and VASP's mean charges of an element differed by 0.01 e in the median, and by about 0.3 e at most, in perchlorates, where our DFT code's match a calculation with all the electrons."}, "notes": ["Sites are numbered by element in the order of the structure's list, and are given only where an element's atoms differ by 0.05 e or more.", "A Bader charge is not an oxidation state: in a salt it's usually smaller, and in an alloy it also counts how the atoms share the space.", "Our own script averages the atoms' charges, and gives any maximum of the density on a bond between two like atoms of a non-metal or metalloid to those atoms.", "Electrons between the atoms, as in an electride, count as an atom's unless the density has a maximum there.", "The remaining notes are on the crystal's structure and ground state.", "r²SCAN can give a metal moments that are too large, or that the real one lacks, and can choose the wrong order."], "caution": "The crystal's structure or ground state is in some doubt; see the notes after the results.", "structure": {"origin_choice": 2, "cell": {"a": 11.349}, "sites": [["Ni", "16c", 0, 0, 0], ["Ni", "32e", 0.202, 0.202, 0.202], ["Cd", "48f", 0.4268, 0.125, 0.125]], "relaxed_in": "r²SCAN", "starting_structure": "a measured one from the Crystallography Open Database"}, "values": {"mean_charges_e": {"Ni": -0.17, "Cd": 0.17}, "charges_of_unlike_sites_e": {"Ni1": -0.11, "Ni2": -0.2}, "mean_basin_volumes_Å3": {"Ni": 12.3, "Cd": 18.2}}, "ground_state": {"method": "r²SCAN", "program": "our DFT code", "energy_above_hull_meV_per_atom": 15, "magnetic_order": "ferromagnetic"}, "notes_on_the_results": {"notes": ["The remaining notes are on the crystal's structure and ground state.", "Learned potentials relaxed some other structures of this formula and put them higher, and DFT didn't calculate them, so one may still be lower."]}, "run_times": {"this_property": ["Our DFT code, r²SCAN single point with Bader charges (24 atoms, 6×6×6 k-mesh, spin-polarised): 61 s on 16 vCPUs (AMD EPYC)."]}}